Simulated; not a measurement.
{"formula": "TlHgCl3", "space_group": "Pnma", "property": "Seebeck coefficient against doping and temperature", "of": {"carriers": "electrons"}, "method": {"name": "Boltzmann equation at a constant relaxation time, on r²SCAN's bands with spin–orbit coupling and without rVV10", "program": "The DFT code and BoltzTraP2 26.3.1", "known_error": "In our only tests with gaps over 1 eV in r²SCAN, on three oxides and TiCoSb, whose gaps reach 2.2 eV, it fell short of all 14 measured coefficients, typically by a third. Our checks add no k-points between the lines that a note describes, so a value can occasionally be off by several times what they show, above all where many bands cross near an edge, as in a supercell."}, "notes": ["Each mass is that of one parabolic band with as many electrons and the same conductivity or Seebeck coefficient.", "The values without an axis are for grains of all orientations side by side.", "While one sign of carrier conducts, the coefficient depends on how the relaxation time changes with energy, and not on its length. The second set of values has scattering in proportion to the density of states, which in doped crystals missed measurements by more, nearly always falling short, and sometimes had the wrong sign.", "The highest power factor is sought among the dopings of 10¹⁷ to 10²¹ per cm³ that give the coefficient the carriers' own sign, and leave the Fermi level within 0.5 eV of the gap.", "Doping only moves the Fermi level in the static crystal's bands, which is crude at 10²¹ per cm³. Phonon drag and polarons are left out, and whether the crystal can be so doped or so heated isn't calculated.", "The remaining notes are on the crystal's structure and ground state.", "Without spin–orbit coupling, the gap in r²SCAN+rVV10 of a halide of Tl or Pb is typically about 10% too narrow."], "values": {"net_doping_per_cm3": [1e+18, 1e+19, 1e+20, 1e+21], "seebeck_coefficient_microvolt_per_K": {"300 K": [-553, -355, -168, -27], "600 K": [-631, -433, -238, -64], "900 K": [-676, -478, -282, -101]}, "seebeck_coefficient_with_scattering_by_density_of_states_microvolt_per_K": {"300 K": [-508, -311, -128, 8], "600 K": [-584, -386, -191, -16], "900 K": [-627, -429, -232, -45]}, "seebeck_coefficient_by_axis_microvolt_per_K": {"a": {"300 K": [-564, -367, -179, -14], "600 K": [-638, -440, -243, -59], "900 K": [-682, -484, -287, -109]}, "b": {"300 K": [-556, -359, -172, -50], "600 K": [-645, -447, -254, -88], "900 K": [-694, -496, -299, -116]}, "c": {"300 K": [-548, -350, -163, -10], "600 K": [-619, -421, -225, -40], "900 K": [-660, -462, -264, -80]}}, "conductivity_over_relaxation_time_1e18_per_ohm_m_s": {"300 K": [0.031, 0.31, 3.0, 20], "600 K": [0.026, 0.26, 2.5, 17], "900 K": [0.021, 0.21, 2.0, 14]}, "conductivity_over_relaxation_time_by_axis_1e18_per_ohm_m_s": {"a": {"300 K": [0.013, 0.13, 1.3, 10], "600 K": [0.012, 0.12, 1.2, 8.0], "900 K": [0.0097, 0.096, 0.94, 6.8]}, "b": {"300 K": [0.031, 0.31, 3.0, 25], "600 K": [0.028, 0.28, 2.7, 22], "900 K": [0.024, 0.24, 2.3, 19]}, "c": {"300 K": [0.049, 0.49, 4.7, 26], "600 K": [0.039, 0.39, 3.7, 21], "900 K": [0.029, 0.29, 2.7, 17]}}, "fermi_level_above_the_conduction_band_bottom_eV": {"300 K": [-0.1, -0.04, 0.03, 0.2], "600 K": [-0.26, -0.14, -0.02, 0.18], "900 K": [-0.45, -0.27, -0.09, 0.15]}, "conductivity_mass_in_electron_masses": {"300 K": [0.91, 0.92, 0.94, 1.4], "600 K": [1.1, 1.1, 1.1, 1.7], "900 K": [1.4, 1.4, 1.4, 2.0]}, "seebeck_mass_in_electron_masses": {"300 K": [1.6, 1.6, 1.6, 0.89], "600 K": [1.5, 1.5, 1.4, 1.1], "900 K": [1.4, 1.4, 1.4, 1.2]}, "highest_power_factor_over_relaxation_time_1e10_W_per_m_K2_s": {"300 K": 8.6, "600 K": 16, "900 K": 20}, "doping_at_that_power_factor_per_cm3": {"300 K": 1e+20, "600 K": 2e+20, "900 K": 3e+20}, "seebeck_coefficient_at_that_power_factor_microvolt_per_K": {"300 K": -149, "600 K": -176, "900 K": -183}, "gap_of_these_bands_eV": 2.75}, "structure": {"cell": {"a": 8.911, "b": 4.275, "c": 14.072}, "sites": [["Tl", "4c", 0.0601, 0.25, 0.1704], ["Hg", "4c", 0.3268, 0.25, 0.95], ["Cl", "4c", 0.2201, 0.25, 0.7909], ["Cl", "4c", 0.3441, 0.25, 0.5134], ["Cl", "4c", 0.4594, 0.25, 0.1044]], "relaxed_in": "r²SCAN+rVV10", "starting_structure": "a calculated one from the Materials Project"}, "ground_state": {"method": "r²SCAN+rVV10", "program": "dft", "energy_above_hull_meV_per_atom": 0, "magnetic_order": "none"}, "notes_on_the_results": {"notes": ["The bands have a gap of 2.75 eV, against a gap of 2.79 eV without spin–orbit coupling.", "The sums count the calculated bands' states within 1.2 eV of the band edges, with BoltzTraP2's limit on the Fermi function's argument (fd._FD_XMAX) set to 60. For the second set, our script finds the mean squared velocity at each energy in bins of 0.005 meV, on up to eight randomly shifted k-meshes.", "BoltzTraP2 interpolated the bands from 468 k-points that symmetry leaves distinct, and misses further points near the edges by about 1 meV. The crystal's lattice planes lie up to 14.1 Å apart, so each k-point near a band edge was put on a line of 16 across the zone, at right angles to those planes. As a check, the sums were repeated with lines of half as many, and with a Fourier series that is smoother from one line to the next, each time with other random shifts. That changes the given tables of Seebeck coefficients and conductivities by 3% or less, with a coefficient's size taken as at least 86 μV/K and at most 500."]}, "run_times": {"this_property": ["r²SCAN single point, 2 runs (20 atoms): 16 s (16 k-points) and 35 s (72 k-points) on 4 vCPUs (AMD EPYC).", "r²SCAN single point with band energies (20 atoms, 16 k-points, bands at 60 k-points): 21 s on 16 vCPUs (AMD EPYC).", "r²SCAN single point with band energies, 2 runs (20 atoms, 16 k-points): 20 s (bands at 9 k-points) and 25 s (bands at 17 k-points) on 4 vCPUs (AMD EPYC).", "r²SCAN+SOC single point with band energies, 3 runs (20 atoms, 16 k-points): from 16 s (bands at 22 k-points) to 89 s (bands at 57 k-points) on 16 vCPUs, summing to 2.2 min.", "r²SCAN+SOC single point with band energies, 3 runs (20 atoms, 16 k-points): from 3.2 min (bands at 124 k-points) to 3.7 min (bands at 123 k-points) on 16 vCPUs (Intel Xeon), summing to 10 min.", "BoltzTraP2, band interpolation and Boltzmann transport, 3 runs (20 atoms, 18 bands): from 7 s (248 irreducible k-points) to 17 s (468 irreducible k-points) on 4 vCPUs (AMD EPYC), summing to 35 s.", "Together these used 3.6 vCPU-hours."]}}